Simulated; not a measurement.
{"formula": "ZrPd2P2", "space_group": "P-3m1", "property": "plasma frequency and Fermi velocity", "method": {"name": "r²SCAN", "program": "The DFT code and BoltzTraP2 26.3.1", "known_error": "In our tests on 28 metals, its plasma frequencies missed the measured ones by 13% in the median and were mostly too high, most of all in the magnets Fe and FeSn, at 1.7 and 2.6 times the measured."}, "notes": ["BoltzTraP2 interpolated the bands from 303 irreducible k-points. The sums over the Fermi surface are at 300 K, without spin–orbit coupling. The plasma frequency is Drude's, unscreened. All electrons are taken to have one mean free path λ, which isn't calculated. Correlations that make electrons heavier are left out."], "values": {"plasma_frequency_eV": 5.71, "rms_fermi_velocity_1e5_m_per_s": 5.61, "resistivity_times_mean_free_path_1e-16_ohm_m2": 9.16, "lowest_plasma_frequency_eV": 5.5, "highest_plasma_frequency_eV": 6.11, "resistivity_times_mean_free_path_along_best_axis_1e-16_ohm_m2": 8.21, "resistivity_times_mean_free_path_along_worst_axis_1e-16_ohm_m2": 9.72}, "structure": {"cell": {"a": 3.904, "c": 6.272}, "sites": [["Zr", "1a", 0, 0, 0], ["Pd", "2d", "1/3", "2/3", 0.3586], ["P", "2d", "1/3", "2/3", 0.7585]], "relaxed_in": "r²SCAN", "starting_structure": "a calculated one, made by putting other elements into a structure from the Materials Project or the Crystallography Open Database and relaxing it with the learned potential PET-OMat"}, "ground_state": {"method": "r²SCAN", "program": "dft", "energy_above_hull_meV_per_atom": 25, "magnetic_order": "none"}, "notes_on_the_results": {"notes": ["The plasma frequency is 5.50 eV in the ab plane and 6.11 along c, with a root mean square of 5.71. On their own k-mesh, these sums have 0.66 states per eV and atom at the Fermi level.", "The resistivity times λ is 9.72 × 10⁻¹⁶ Ω m² in the ab plane and 8.21 along c, with a harmonic mean of 9.16."]}, "run_times": {"this_property": ["r²SCAN single point with band energies, 3 runs (5 atoms, 700 k-points): from 11 s (bands at 119 k-points) to 13 s (bands at 303 k-points) on 4 vCPUs (AMD EPYC), summing to 36 s.", "BoltzTraP2, band interpolation and Boltzmann transport, 2 runs (5 atoms, 3 bands): 7 s (119 irreducible k-points) and 8 s (303 irreducible k-points) on 4 vCPUs (Intel Xeon).", "Together these used 3.4 vCPU-minutes."]}}